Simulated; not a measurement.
{"formula": "Cd2Nb2O7", "space_group": "Ima2", "property": "relaxed structure and formation energy", "method": {"name": "r²SCAN", "program": "dft", "known_error": "On oxides and halides in our tests, it missed measured formation enthalpies by 0.07 eV per atom and volumes by 1% on average. Its competing phases and elements may have used any of our builds. Put on one zero, their energies agreed within 0.13 meV per atom in nine of ten, but about one magnetic run in fifty ended in another state."}, "notes": ["A learned potential took the relaxation's first steps, and DFT finished it. No distortion of lower symmetry was looked for, except any that an order of spins or orbitals brings, so the crystal may be unstable against one.", "The hull is built from a list of measured and predicted phases of these elements, in the same method. Most of those were relaxed by a learned potential and then loosely by DFT, which in a few left the potential's cell as it was.", "In our tests the cohesive energies of 22 transition metals missed by 0.4 eV per atom on average, and a compound carries its elements' errors in proportion.", "A label such as Cd1 counts that element's sites, in the structure's order.", "The formation energy is relative to hcp Cd, bcc Nb and O₂ molecules.", "The gap in r²SCAN is typically 20 to 30% too narrow, by our tests."], "structure": {"cell": {"a": 7.332, "b": 10.405, "c": 7.381}, "sites": [["Cd", "4a", 0, 0, 0], ["Cd", "4b", 0.25, 0.2437, 0.2443], ["Nb", "4a", 0, 0, 0.4999], ["Nb", "4b", 0.25, 0.7437, 0.7538], ["O", "4b", 0.25, 0.0668, 0.4789], ["O", "4b", 0.25, 0.1256, 0.9878], ["O", "4b", 0.25, 0.6802, 0.4856], ["O", "8c", 0.0542, 0.6244, 0.7892], ["O", "8c", 0.0589, 0.6268, 0.1746]], "relaxed_in": "r²SCAN", "before_relaxation": {"source": "a calculated one from the Materials Project", "space_group": "Ima2", "cell": {"a": 7.385, "b": 10.476, "c": 7.441}, "sites": [["Cd", "4a", 0, 0, 0], ["Cd", "4b", 0.25, 0.2431, 0.2429], ["Nb", "4a", 0, 0, 0.4973], ["Nb", "4b", 0.25, 0.7442, 0.7532], ["O", "4b", 0.25, 0.0678, 0.4755], ["O", "4b", 0.25, 0.1258, 0.9858], ["O", "4b", 0.25, 0.6785, 0.4845], ["O", "8c", 0.0528, 0.6243, 0.7861], ["O", "8c", 0.0586, 0.6272, 0.1727]]}}, "values": {"formation_energy_eV_per_atom": -2.353, "energy_above_hull_meV_per_atom": 11, "cohesive_energy_eV_per_atom": 5.52, "band_gap_eV": 2.58, "gap_is_direct": false, "least_direct_gap_eV": 3.0, "density_g_per_cm3": 6.16, "volume_Å3_per_atom": 12.8, "magnetic_order": "none", "dimensions_of_bonding": 3, "is_polar": true, "nearest_neighbours_Å": {"Nb–O": 1.89, "Cd–O": 2.25}, "neighbours": {"Cd1": "8 O (2 at 2.25 and 6 at 2.53 to 2.77 Å, the nearest two 175° apart)", "Cd2": "8 O at 2.25 to 2.78 Å", "Nb1 and Nb2": "6 O at 1.89 to 2.09 Å [NbO₆ octahedron, uneven bonds, angles 82 to 99°]", "O1, O3, O4 and O5": "2 Nb at 1.89 to 2.09 Å (131 to 145° apart) and 2 Cd at 2.53 to 2.78 Å", "O2": "4 Cd (3 at 2.25 and 1 at 2.26 Å)"}, "shortest_distances_of_other_pairs_Å": {"Cd–Cd": 3.61, "Nb–Nb": 3.62, "Cd–Nb": 3.65}, "lowest_mixture_of_other_formulas": [{"formula": "CdNb2O6", "space_group": "Pbcn", "share_of_atoms": 0.545, "formation_energy_eV_per_atom": -2.608, "structure_is_from": "the Materials Project"}, {"formula": "Cd4Nb2O9", "space_group": "P-3c1", "share_of_atoms": 0.455, "formation_energy_eV_per_atom": -2.071, "structure_is_from": "Alexandria"}], "energy_above_that_mixture_meV_per_atom": 11}, "measured": ["Measured at an unlisted temperature, in space group Fd-3m: a = 10.370 Å (Comptes Rendus Hebdomadaires des Seances de l'Academie des Sciences 240, 2340, 1955; COD 1001178). The relaxed volume is 1.0% larger. The relaxed crystal is less symmetric than the measured one: its cell's shape differs by strains of up to 0.3%, and its atoms are displaced by up to 0.13 Å.", "Measured on Cd2Nb2O7 (cubic, Fd-3m): density 6.28 g/cm³ (298 K).", "Measured on Cd2Nb2O7 (cubic, Fd-3m): density 6.2 g/cm³.", "Measured on Nb2Cd2O7 (Fd-3m): volume 12.67 Å³/atom (diffraction)."], "notes_on_the_results": {"notes": ["Through its 8 O, each Cd shares edges with 6 Cd and 6 Nb. Through its 6 O, each Nb shares edges with 6 Cd, and corners with 6 Nb (Nb–O–Nb 131 to 145°).", "Another structure of this formula, a measured one (COD 1001178) in space group Fd-3m, lies 2 meV per atom above the crystal, which counts as a tie, and has nearly the same volume.", "The relaxed crystal is itself among the listed phases, one from the Materials Project, and the Materials Project or the COD lists a sample in its space group.", "No moments survive from a start with parallel spins.", "The band gap is indirect, from a point near k = (0.46, 0.06, 0.04) to Γ. The least direct gap lies at Γ. Here k is in the reciprocal axes of the conventional cell."]}, "run_times": {"relaxation_and_ground_state": ["The learned potential PET-MAD, first guess at the structure, which DFT may not use (22 atoms): 15 s on 4 vCPUs (AMD EPYC).", "r²SCAN single point, 2 runs (22 atoms): 29 s (45 k-points, spin-polarised) and 33 s (5×5×5 k-mesh) on 4 vCPUs (AMD EPYC).", "r²SCAN relaxation (22 atoms, 45 k-points, 6 steps): 13 s on 16 vCPUs (AMD EPYC).", "r²SCAN single point with band energies (22 atoms, 45 k-points, bands at 55 k-points): 15 s on 16 vCPUs (AMD EPYC).", "r²SCAN single point with band energies (22 atoms, 45 k-points, bands at 17 k-points): 21 s on 4 vCPUs (AMD EPYC).", "Together these used 14 vCPU-minutes."]}}